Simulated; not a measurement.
{"material": "amorphous SiO₂/largely crystalline HfO₂ with an oxide layer of 50% In and 50% U", "family": "dipole layers between amorphous silica and largely crystalline hafnia", "design": {"dopant": "U", "codopant": "In", "share": 50}, "added_cations_1e14_per_cm2": {"In": 3.63, "U": 3.63}, "method": "Learned potentials made this structure. NEP89 quenched the two films, and PET-MAD relaxed them, and then, with every mass set to 25 u, melted the middle of the stack at 5000 K, held it at 3200 K for 4.5 ps, cooled it to 1400 K in 9 ps and then to 100 K, and relaxed it. r²SCAN at 500 eV (PAW, Γ point, dipole correction) then relaxed it for up to 12 steps, towards 0.12 eV/Å. Atoms tagged 0 stayed where the potentials put them, and those tagged 2 moved as one body. The undoped stacks' and crystalline oxides' values were calculated beforehand in the DFT code, with the same PAW files. A threshold shift is the vacuum step of a blank, which is the same stack with a layer of HfO₂, less this stack's.", "check_against_measurements": "This method missed its check: for six elements, differences between mean shifts were 0.32 V off, where 0.25 was allowed and predicting no change gives 0.44. That supports a large change's direction, and not its size. The other quantities are unchecked. No measured shift was compared for In. No measured shift was compared for U.", "limits": "There is no silicon channel, gate metal or fixed charge, and the layer was put at the interface by hand. The potentials have no explicit long-range electrostatics. PET-MAD's energies favour large dipoles more than r²SCAN's do, so it probably exaggerates differences between layers. The slab's free faces can set its gap. The melt's height is fixed by an assumed volume for each oxide, which the added thickness mostly repeats.", "note": "This is one small glass. Its step scatters from glass to glass by 0.6 to 1.2 V, depending on the layer, so only the mean of many is a prediction. A state's shares are as the DFT code divides it among the atoms, and another division would give other shares.", "zero_of_the_shifts": "The blank only adds HfO₂ to HfO₂, which should shift nothing, yet its vacuum step lies 0.26 ± 0.05 V from that of the stack with no layer, for an unknown cause. So the zero of these shifts is unsure by about that much, and those from the blank were mostly more negative than the measured ones. This layer's mean shift is negative from the blank and positive from the stack with no layer, so the calculation doesn't show which way it moves a threshold.", "threshold_shift_of_all_cells_V": {"mean": -0.14, "standard_error": 0.062, "cells": 125, "mean_from_the_stack_with_no_layer": 0.115}, "r2SCAN": {"vacuum_step_hafnia_less_silica_eV": -1.25, "slab_gap_eV": 1.17, "highest_filled_state_shares": {"O": 0.94, "Si": 0.0, "Hf": 0.04, "In": 0.01, "U": 0.01}, "lowest_empty_state_shares": {"O": 0.11, "Si": 0.0, "Hf": 0.0, "In": 0.0, "U": 0.89}, "threshold_shift_V": -0.749, "largest_force_left_eV_per_angstrom": 0.072, "dopants": {"In": {"effective_coordination_number": 4.8, "oxygen_bond_angstrom": 2.128, "share_of_its_oxygens_on_Si": 0.26, "share_of_its_oxygens_on_Hf": 0.68}, "U": {"effective_coordination_number": 3.48, "oxygen_bond_angstrom": 1.941, "share_of_its_oxygens_on_Si": 0.25, "share_of_its_oxygens_on_Hf": 0.38}}, "Si_O_Si_bridges": 43, "oxygens_on_one_Si": 10, "O_O_bonds": 0}, "HSE06_on_that_structure": {"vacuum_step_hafnia_less_silica_eV": -1.343, "slab_gap_eV": 2.508}, "structure_from_the_learned_potentials": {"cell_angstrom": [10.5, 10.5, 30.0], "elements": "O O O O Si O O Si O O O Si O O Si O O Si O O O O O O O O O O Si O Si O Si O O Si O Si O O O O Si O Si O O Si O O Si Si Si O O Si O O O O O Si Si O Si Si O Si Si Si O O O O O O O O O O O Hf Hf O Hf Hf O O O O O O O O O O O O O Hf O Hf O Hf O O O Hf O O O O Hf O O O O O Hf O Hf O Hf Hf Hf Hf Hf Hf Hf Hf O O O Hf Hf O O Hf O O O Hf O Hf O O O In O In U O O O U O In O O O In O O O O U O O U O", "tags": "10111101010011110011001101001001100010001001010101010111000000010100100111211111222121211122212122222212121112221111221211211111212212222222111211111111111111111111111111", "positions_angstrom": [[0.75, 1.663, 10.136], [8.316, 8.392, 5.554], [6.037, 3.762, 10.945], [2.399, 10.449, 13.15], [4.649, 2.575, 14.129], [6.19, 3.203, 16.814], [6.318, 6.711, 5.375], [5.352, 2.303, 11.074], [1.421, 1.264, 5.629], [6.18, 0.959, 10.535], [6.534, 1.057, 6.054], [5.37, 5.598, 6.067], [4.056, 9.712, 10.258], [4.386, 5.311, 9.775], [9.201, 8.731, 13.282], [0.96, 3.297, 12.064], [9.181, 1.003, 5.695], [1.27, 0.757, 8.926], [8.657, 10.254, 13.125], [9.229, 1.997, 12.02], [0.269, 9.429, 5.83], [5.67, 9.144, 5.862], [8.56, 7.659, 12.263], [3.153, 7.522, 9.036], [2.613, 5.385, 7.67], [6.662, 6.405, 10.796], [7.86, 4.992, 8.231], [8.038, 2.604, 7.412], [5.465, 5.312, 10.998], [3.978, 0.631, 5.83], [2.709, 4.539, 6.286], [9.16, 6.252, 10.084], [2.748, 8.776, 9.988], [3.137, 3.019, 6.583], [5.168, 0.045, 8.127], [8.206, 8.943, 8.454], [1.522, 9.732, 9.486], [0.126, 0.5, 6.212], [1.202, 4.577, 5.693], [2.591, 0.856, 7.999], [4.847, 2.09, 12.587], [9.595, 8.329, 7.875], [6.825, 8.054, 6.136], [4.678, 5.624, 12.356], [2.78, 1.459, 6.498], [4.123, 1.929, 10.002], [8.992, 4.563, 5.892], [8.07, 7.216, 10.798], [10.44, 6.802, 5.901], [7.989, 1.953, 14.595], [10.389, 5.257, 6.374], [1.901, 8.908, 12.867], [3.793, 6.082, 8.51], [0.323, 8.722, 13.166], [9.561, 3.688, 10.039], [9.009, 1.305, 13.476], [3.939, 5.173, 5.398], [8.042, 10.459, 7.888], [7.034, 8.044, 7.765], [0.086, 0.824, 7.825], [4.993, 6.322, 7.467], [9.786, 8.22, 6.26], [7.77, 4.099, 6.881], [8.033, 8.665, 10.02], [9.235, 4.966, 9.1], [4.856, 0.47, 9.645], [6.305, 4.276, 6.223], [5.329, 0.082, 6.504], [10.363, 2.714, 11.055], [7.97, 1.132, 6.776], [10.423, 5.112, 8.009], [2.251, 8.251, 11.436], [7.32, 8.495, 18.602], [2.257, 1.751, 18.989], [5.792, 6.951, 24.571], [9.962, 6.921, 20.989], [4.683, 3.524, 20.964], [7.524, 0.994, 17.85], [4.651, 10.399, 20.912], [1.959, 7.021, 20.397], [8.554, 1.7, 22.809], [1.834, 8.697, 24.197], [4.421, 10.448, 23.098], [1.97, 3.413, 20.886], [9.668, 3.45, 23.098], [5.997, 5.213, 20.382], [5.833, 5.195, 22.615], [5.091, 1.301, 15.085], [4.841, 1.774, 18.826], [8.458, 4.91, 14.441], [8.234, 6.946, 24.623], [2.982, 10.448, 24.622], [3.305, 5.198, 22.81], [4.438, 8.578, 19.032], [0.541, 6.95, 24.569], [5.571, 3.908, 14.358], [5.792, 3.447, 24.573], [0.584, 8.696, 22.612], [2.982, 3.447, 24.625], [1.834, 5.197, 24.197], [8.233, 10.447, 24.621], [7.086, 8.697, 24.198], [9.903, 8.59, 19.08], [1.834, 1.696, 24.197], [1.756, 9.856, 15.845], [0.582, 5.198, 22.611], [1.966, 10.496, 20.855], [0.843, 8.765, 20.537], [7.203, 6.962, 20.683], [3.305, 1.699, 22.809], [8.556, 8.697, 22.808], [8.554, 5.199, 22.807], [8.674, 6.856, 19.31], [9.917, 10.439, 20.9], [7.212, 3.313, 20.307], [4.732, 6.89, 20.992], [8.233, 3.449, 24.625], [5.832, 1.69, 22.615], [5.727, 1.191, 17.037], [0.582, 1.689, 22.613], [3.388, 3.458, 19.419], [4.222, 8.039, 16.142], [7.085, 1.696, 24.199], [5.892, 8.582, 20.436], [3.363, 10.473, 19.279], [0.859, 5.189, 20.507], [0.793, 1.699, 20.49], [8.783, 3.592, 19.078], [4.419, 3.449, 23.101], [8.72, 10.323, 19.125], [2.982, 6.947, 24.623], [5.833, 8.696, 22.615], [9.948, 3.443, 20.876], [9.671, 10.449, 23.096], [7.085, 5.198, 24.199], [3.305, 8.698, 22.808], [0.542, 3.45, 24.567], [4.42, 6.95, 23.098], [5.792, 10.449, 24.571], [0.541, 10.448, 24.569], [7.19, 10.338, 20.403], [3.133, 6.855, 18.74], [1.894, 9.181, 18.767], [9.671, 6.948, 23.096], [1.847, 7.025, 17.297], [8.883, 7.038, 17.107], [2.154, 4.948, 18.929], [0.58, 8.587, 17.136], [8.933, 3.353, 16.992], [6.082, 1.624, 20.559], [3.608, 9.673, 15.356], [9.4, 9.909, 16.964], [6.457, 6.222, 15.896], [8.739, 8.233, 14.746], [7.342, 4.177, 15.62], [5.676, 7.792, 13.821], [9.251, 1.398, 16.365], [3.355, 5.419, 15.073], [6.359, 9.705, 16.099], [3.091, 2.75, 14.46], [1.648, 1.914, 13.379], [2.869, 8.128, 13.94], [10.387, 1.371, 14.416], [4.602, 5.226, 18.908], [9.975, 5.238, 19.042], [4.596, 6.444, 14.349], [9.816, 1.64, 18.954], [3.971, 0.087, 17.195], [7.491, 8.164, 16.401], [7.46, 5.25, 18.819]]}, "structure_after_r2SCAN": {"cell_angstrom": [10.5, 10.5, 30.0], "elements": "O O O O Si O O Si O O O Si O O Si O O Si O O O O O O O O O O Si O Si O Si O O Si O Si O O O O Si O Si O O Si O O Si Si Si O O Si O O O O O Si Si O Si Si O Si Si Si O O O O O O O O O O O Hf Hf O Hf Hf O O O O O O O O O O O O O Hf O Hf O Hf O O O Hf O O O O Hf O O O O O Hf O Hf O Hf Hf Hf Hf Hf Hf Hf Hf O O O Hf Hf O O Hf O O O Hf O Hf O O O In O In U O O O U O In O O O In O O O O U O O U O", "tags": "10111101010011110011001101001001100010001001010101010111000000010100100111211111222121211122212122222212121112221111221211211111212212222222111211111111111111111111111111", "positions_angstrom": [[0.773, 1.67, 10.136], [8.316, 8.392, 5.554], [6.104, 3.736, 10.856], [2.535, 10.334, 13.136], [4.829, 2.424, 14.113], [6.435, 2.952, 16.807], [6.318, 6.711, 5.375], [5.441, 2.273, 11.03], [1.421, 1.264, 5.629], [6.243, 0.928, 10.477], [6.534, 1.057, 6.054], [5.37, 5.598, 6.067], [4.078, 9.701, 10.26], [4.384, 5.322, 9.785], [9.325, 8.639, 13.23], [1.024, 3.262, 12.092], [9.181, 1.003, 5.695], [1.27, 0.757, 8.926], [8.792, 10.162, 13.096], [9.294, 1.96, 12.036], [0.269, 9.429, 5.83], [5.67, 9.144, 5.862], [8.624, 7.604, 12.229], [3.17, 7.538, 8.987], [2.613, 5.385, 7.67], [6.674, 6.395, 10.79], [7.86, 4.992, 8.231], [8.038, 2.604, 7.412], [5.505, 5.269, 10.961], [3.978, 0.631, 5.83], [2.709, 4.539, 6.286], [9.172, 6.267, 10.054], [2.774, 8.771, 9.957], [3.137, 3.019, 6.583], [5.168, 0.045, 8.127], [8.206, 8.943, 8.454], [1.537, 9.738, 9.504], [0.126, 0.5, 6.212], [1.202, 4.577, 5.693], [2.591, 0.856, 7.999], [5.0, 2.019, 12.552], [9.595, 8.329, 7.875], [6.825, 8.054, 6.136], [4.765, 5.485, 12.366], [2.78, 1.459, 6.498], [4.165, 1.911, 10.016], [8.992, 4.563, 5.892], [8.079, 7.211, 10.772], [10.44, 6.802, 5.901], [8.14, 1.789, 14.635], [10.389, 5.257, 6.374], [2.014, 8.8, 12.839], [3.793, 6.082, 8.51], [0.442, 8.623, 13.147], [9.593, 3.712, 10.079], [9.138, 1.207, 13.467], [3.939, 5.173, 5.398], [8.042, 10.459, 7.888], [7.034, 8.044, 7.765], [0.086, 0.824, 7.825], [4.993, 6.322, 7.467], [9.786, 8.22, 6.26], [7.77, 4.099, 6.881], [8.026, 8.668, 10.021], [9.235, 4.966, 9.1], [4.884, 0.45, 9.644], [6.305, 4.276, 6.223], [5.329, 0.082, 6.504], [10.407, 2.716, 11.072], [7.97, 1.132, 6.776], [10.423, 5.112, 8.009], [2.315, 8.181, 11.39], [7.574, 8.179, 18.503], [2.564, 1.429, 18.902], [6.102, 6.604, 24.479], [10.264, 6.584, 20.89], [4.992, 3.184, 20.857], [7.832, 0.75, 17.796], [4.967, 10.049, 20.818], [2.252, 6.719, 20.29], [8.865, 1.352, 22.717], [2.145, 8.349, 24.105], [4.731, 10.101, 23.006], [2.283, 3.084, 20.802], [9.979, 3.102, 23.006], [6.299, 4.87, 20.283], [6.143, 4.847, 22.523], [5.281, 1.115, 15.022], [5.152, 1.394, 18.749], [8.651, 4.71, 14.452], [8.544, 6.598, 24.531], [3.293, 10.1, 24.53], [3.616, 4.851, 22.718], [4.693, 8.259, 18.93], [0.852, 6.602, 24.477], [5.79, 3.726, 14.374], [6.102, 3.1, 24.481], [0.895, 8.348, 22.52], [3.293, 3.1, 24.533], [2.144, 4.85, 24.105], [8.544, 10.1, 24.53], [7.397, 8.349, 24.107], [10.169, 8.255, 18.986], [2.145, 1.348, 24.106], [2.017, 9.652, 15.788], [0.893, 4.851, 22.519], [2.298, 10.168, 20.803], [1.135, 8.448, 20.449], [7.497, 6.632, 20.576], [3.616, 1.351, 22.717], [8.867, 8.349, 22.716], [8.864, 4.851, 22.715], [8.975, 6.515, 19.224], [10.23, 10.122, 20.791], [7.515, 2.982, 20.226], [5.015, 6.542, 20.867], [8.544, 3.102, 24.533], [6.143, 1.342, 22.523], [6.04, 0.924, 16.957], [0.892, 1.341, 22.521], [3.681, 3.123, 19.336], [4.364, 7.894, 16.051], [7.396, 1.348, 24.107], [6.162, 8.241, 20.347], [3.65, 10.149, 19.2], [1.159, 4.867, 20.422], [1.118, 1.368, 20.408], [9.086, 3.262, 19.009], [4.73, 3.101, 23.01], [9.031, 10.018, 19.049], [3.293, 6.6, 24.531], [6.144, 8.348, 22.523], [10.261, 3.094, 20.776], [9.981, 10.101, 23.004], [7.396, 4.85, 24.108], [3.616, 8.35, 22.716], [0.853, 3.102, 24.475], [4.731, 6.602, 23.006], [6.103, 10.101, 24.479], [0.852, 10.1, 24.477], [7.502, 9.986, 20.308], [3.457, 6.487, 18.68], [2.097, 8.989, 18.673], [9.981, 6.601, 23.004], [2.162, 6.759, 17.265], [9.138, 6.736, 16.996], [2.454, 4.621, 18.857], [0.896, 8.316, 17.059], [9.214, 3.099, 16.923], [6.403, 1.278, 20.478], [3.855, 9.533, 15.216], [9.66, 9.604, 16.89], [6.659, 6.084, 15.859], [8.905, 8.086, 14.689], [7.566, 3.974, 15.646], [5.753, 7.732, 13.791], [9.552, 1.14, 16.34], [3.633, 5.24, 15.195], [6.623, 9.493, 16.059], [3.266, 2.575, 14.446], [1.802, 1.838, 13.313], [2.993, 7.981, 13.88], [10.553, 1.239, 14.354], [4.917, 4.872, 18.8], [10.27, 4.908, 18.958], [4.777, 6.293, 14.357], [10.151, 1.316, 18.83], [4.227, -0.174, 17.055], [7.76, 7.928, 16.373], [7.76, 4.912, 18.712]]}, "run_times": ["melt and quench of 2 cells with the learned potential PET-MAD, 64 runs (170 atoms): 2,720 to 5,560 s each on 4 vCPUs (AMD EPYC, Intel Xeon).", "r²SCAN relaxation, 128 runs (170 atoms): 458 to 3,159 s each on 16 vCPUs (AMD EPYC, Intel Xeon).", "HSE06 single point, 4 runs (170 atoms): 828 to 1,350 s each on 16 vCPUs (AMD EPYC, Intel Xeon)."]}